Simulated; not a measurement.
{"formula": "GaSb", "space_group": "F-43m", "property": "sound speeds, the Debye temperature, and rough estimates of the thermal conductivity", "method": {"name": "Christoffel's equation for sound, starting from the crystal as relaxed in r²SCAN", "program": "dft", "run_in": "r²SCAN", "by_quantity": ["Debye temperature, longitudinal speed of sound, transverse speed of sound: r²SCAN, from the elastic constants"], "in_general": "The elastic constants, from strained cells in the ground state's own method, give the speeds and the Debye temperature. Cahill's model gives the conductivity of a glass, and Slack's formula a rough one for the crystal, with no scattering calculated and the anharmonicity guessed from Poisson's ratio. In our test on 51 measured crystals, with r²SCAN's elastic constants, Slack's was typically off by a factor of 2.6, either way. The ground state's own program gives the stresses. Our own scripts fit the elastic constants to them, and apply the published formulas."}, "values": {"longitudinal_sound_speed_of_a_polycrystal_in_km/s": 4.25, "shear_sound_speed_of_a_polycrystal_in_km/s": 2.51, "Debye_mean_of_the_sound_speeds_in_km/s": 2.76, "highest_sound_speed_in_any_direction_in_km/s": 4.5, "lowest_sound_speed_in_any_direction_in_km/s": 2.12, "acoustic_impedance_of_a_polycrystal_in_MRayl": 23.5, "Debye_temperature_from_the_elastic_constants_in_K": 268, "least_lattice_thermal_conductivity_at_300_K_by_Cahill's_model_in_W/(m_K)": 0.52, "lattice_thermal_conductivity_at_300_K_by_Slack's_formula_in_W/(m_K)": 19.1}, "structure": {"cell": {"a": 6.131}, "sites": [["Ga", "4a", 0, 0, 0], ["Sb", "4c", 0.25, 0.25, 0.25]], "relaxed_in": "r²SCAN", "starting_structure": "a calculated one from the Materials Project"}, "notes_on_the_results": {"notes": ["Sound, from the elastic constants by the DFT code's r²SCAN: in a polycrystal 4.25 km/s lengthwise and 2.51 in shear, from a bulk modulus of 53.4 GPa, a shear modulus of 34.8 GPa and a density of 5.52 g/cm³. Its acoustic impedance is 23.5 MRayl.", "The three waves' speeds in km/s are 3.96, 2.81 and 2.81 along a. Over all directions they range from 2.12 to 4.50.", "Debye temperature: 268 K, from a mean speed of 2.76 km/s, which is over the single crystal's directions and weights the slowest waves most.", "Cahill's model gives 0.52 W/(m K) at 300 K for the conductivity that its lattice would have as a glass, which is roughly the least that it could have.", "Slack's formula gives 19 W/(m K) at 300 K, for 2 atoms in the primitive cell and a Grüneisen parameter of 1.42, which is only guessed from Poisson's ratio, 0.23. No scattering of phonons was calculated."]}, "run_times": {"this_calculation": ["r²SCAN relaxation in a fixed cell for the elastic constants, 2 runs (2 atoms, 19×19×19 k-mesh, 3 steps): 26 to 29 s each on 16 vCPUs (Intel Xeon)."]}}